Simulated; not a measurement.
{"formula": "Ti6OS2", "space_group": "C2/m", "property": "band gap", "method": {"name": "HSE06, without phonons or spin–orbit coupling", "program": "dft", "known_error": "In our tests HSE06 closed several narrow gaps, of up to 0.3 eV, and an optical one of 0.75 eV. A zero can also be false where the real crystal has a lower symmetry."}, "notes": ["The calculation keeps the crystal's symmetry, so it could miss a gap that needs orbitals or charges to order, or atoms to pair."], "structure": {"cell": {"a": 10.08, "b": 3.226, "c": 7.5, "beta": 91.87}, "sites": [["Ti", "4i", 0.0541, 0, 0.7356], ["Ti", "4i", 0.3553, 0, 0.5646], ["Ti", "4i", 0.3609, 0, 0.9476], ["O", "2a", 0, 0, 0], ["S", "4i", 0.259, 0, 0.2489]], "relaxed_in": "r²SCAN", "starting_structure": "a calculated one from the Alexandria database"}, "values": {"band_gap_eV": 0.0}, "ground_state": {"method": "r²SCAN", "program": "dft", "energy_above_hull_meV_per_atom": 63, "band_gap_eV": 0.0, "magnetic_order": "none"}, "run_times": {"this_property": ["HSE06 single point with band energies (9 atoms, 144 k-points, bands at 14 k-points): 32 s on 16 vCPUs (Intel Xeon).", "HSE06 single point (9 atoms, 144 k-points): 37 s on 16 vCPUs (Intel Xeon).", "Together these used 18 vCPU-minutes."]}}